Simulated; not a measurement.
{"formula": "Pb4ZrTi3O12", "space_group": "I4mm", "property": "point defect", "of": {"defect": "Zr on Ti's site", "site": ["Ti", "2a", 0, 0, 0.7703]}, "method": {"name": "r²SCAN supercell at one k-point, searched from several starting structures in PBEsol, corrected for its size, and set against HSE06's band edges", "program": "VASP 6.6.1, with our DFT code for the band edges and the permittivity, and pydefect 0.10.1 for the correction", "known_error": "This sort of defect wasn't checked systematically, but donors' levels deeper than 0.1 eV were 0.4 eV from measured ones on average, and anion vacancies' 0.6 eV; formation energies were 0.5 eV off for Schottky and Frenkel pairs, nearly all in halides, and a like calculation of neutral oxygen vacancies was 0.8 eV off."}, "notes": ["Where Zr has a partly filled d or f shell, its levels are less sure, since r²SCAN misplaces such a shell.", "O₂ is taken as no richer than at 1000 K and 1 bar, and all else is at 0 K.", "An electron that might trap itself beside it wasn't sought. Only the nearest neighbours are listed, so longer bonds may be left out. In such a compound of Pb and Ti, HSE06's gap may be too wide as well as too narrow, and the levels' depths err with it. The edges' error also passes into the formation energies of charged states, and of those with a shallow or localised carrier.", "The remaining notes are on the crystal's structure and ground state.", "The gap in r²SCAN is typically 20 to 30% too narrow, by our tests."], "structure": {"cell": {"a": 7.869, "c": 8.669}, "sites": [["Pb", "8c", 0.241, 0.241, 0], ["Zr", "2a", 0, 0, 0.2853], ["Ti", "2a", 0, 0, 0.7703], ["Ti", "4b", 0, 0.5, 0.2744], ["O", "2a", 0, 0, 0.0594], ["O", "2a", 0, 0, 0.5675], ["O", "4b", 0, 0.5, 0.0734], ["O", "8d", 0.2482, 0, 0.8185], ["O", "8d", 0.2601, 0, 0.3261]], "relaxed_in": "r²SCAN", "starting_structure": "an ordered model of a disordered alloy, made by putting other elements into a structure from the Materials Project or the Crystallography Open Database and relaxing it with the learned potential PET-OMat"}, "values": {"host_band_gap_eV": 3.33, "stable_charges": [0], "transition_levels": [], "formation_energy_with_fermi_level_at_valence_band_top_eV": {"+2": 0.89, "0": 0.0}, "formation_energy_with_fermi_level_in_mid_gap_eV": 0.0, "growth_for_these_energies": {"favours_the_defect": "most", "chemical_potentials_from_elements_at_0_K_eV": {"Zr": -6.24, "Ti": -5.23}, "in_equilibrium_with": ["the phases into which the crystal would decompose, in its place", "solid PbO from the Materials Project", "solid ZrO₂ from the Materials Project"]}}, "ground_state": {"method": "r²SCAN", "program": "our DFT code", "energy_above_hull_meV_per_atom": 17, "magnetic_order": "none"}, "notes_on_the_results": {"notes": ["Charges from +2 to −2 were calculated, in a supercell of 80 atoms whose images lie 11.1 Å apart. There, at one mean-value k-point, away from Γ, VASP relaxed 16 defect structures with PBEsol, and then, with r²SCAN, the best at each charge that the defect held. A relaxation stops, often at its first step in the second functional, once it is predicted to gain under 4 meV more in the first or 8 meV in the second, and that gain is counted. One that runs out of steps may have up to 50 meV left. The size correction (after Kumagai and Oba) uses a static permittivity of 20 to 99 by axis. Of two sites it is on the one that is lowest at a charge of 0, by 0.24 eV in PBEsol. Its other charges were started only there, and on another site its levels may differ.", "Aligned by the mean electrostatic potential, HSE06's valence-band top lies 0.39 eV below r²SCAN's, and its conduction-band bottom 0.53 eV above r²SCAN's, whose gap is 2.41 eV with the supercell's settings. These values leave out spin–orbit coupling, which narrows the ground state's gap by 0.02 eV. Unless it is said below, a deep level stays put while those edges move, so its depth changes by that edge's shift.", "The defect is neutral at every Fermi level, with no level in the gap. No positive state was found to be stable in the gap (though the crossing (+2/0) lies only 0.44 eV inside the valence band).", "At a charge of 0, it has 6 O at 1.96 to 2.39 Å, where Ti had 6 O at 1.76 to 2.51 Å.", "These energies put the crystal 17 meV per atom above its competing phases of other formulas, which is within the functional's error, so it is taken as level with them, which narrows the chemical potentials' range or fixes them."]}, "run_times": {"this_property": ["Our DFT code, r²SCAN single point (20 atoms, 32 k-points): 10 s on 4 vCPUs (AMD EPYC).", "Our DFT code, HSE06 single point (20 atoms, 32 k-points): 41 s on 16 vCPUs (AMD EPYC).", "Our DFT code, r²SCAN single point with band energies (20 atoms, 4×4×4 k-mesh, bands at 4 k-points): 15 s on 4 vCPUs (AMD EPYC).", "Our DFT code, r²SCAN DFPT Γ-point phonons, permittivity and Born charges with their ground state (20 atoms, 75 k-points, 75-point k-mesh for the density and further k-points of its own for the field's response): 69 s on 16 vCPUs (AMD EPYC).", "Our DFT code, r²SCAN DFPT Γ-point phonons with their ground state (20 atoms, 6×6×6 k-mesh): 2.3 min on 16 vCPUs (AMD EPYC).", "pydefect, finite-size charge corrections, 18 runs: 2 to 5 s each on 4 vCPUs, summing to 56 s.", "Its runs, timed or not, include those on the perfect crystal, and any on an element, but not those behind its hull of competing phases."]}}